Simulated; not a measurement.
{"formula": "BaCo2Al3", "space_group": "Cmcm", "property": "magnetic ground state among collinear orders", "method": {"name": "r²SCAN", "program": "dft", "known_error": "On metals of V to Ni other than oxides and halides in our tests, it told rightly whether a magnet has a net moment or is an antiferromagnet in 82 of 96, made strong magnets' net moments 14% too large on average, and gave moments to 13 of 22 that have no magnetic order. Its competing phases and elements may have used any of our builds. Put on one zero, their energies agreed within 0.13 meV per atom in nine of ten, but about one magnetic run in fifty ended in another state."}, "notes": ["The moments are spins alone, and a site's is that within a sphere whose radius is about 0.4 of its atom's shortest bond.", "r²SCAN puts the magnetic metals Cr, Fe and Co too low in energy beside many of their compounds, so one that has been made can seem unstable, most of all where that element is among its competing phases.", "Plain r²SCAN's moments in the antiferromagnetic metals that we tested were about right where the measured ones are large, but 1 to 2 μB too high where those are about 2 μB or less. Plain r²SCAN also gives moments, small or large, to many metals that have no magnetic order."], "caution": "Some of these results are doubtful; see the notes after them.", "structure": {"cell": {"a": 10.829, "b": 8.046, "c": 5.029}, "sites": [["Ba", "4c", 0, 0.1436, 0.25], ["Co", "8e", 0.3043, 0, 0], ["Al", "4c", 0, 0.5665, 0.25], ["Al", "8g", 0.2055, 0.7689, 0.25]], "relaxed_in": "r²SCAN", "starting_structure": "a calculated one from the Alexandria database"}, "values": {"magnetic_order": "antiferromagnetic", "kind_of_order_is_decided_in_this_method": true, "net_moment_μB_per_formula_unit": 0.0, "site_moments_μB": {"Co": [1.38, -1.38]}, "list_of_orders": [{"order": "the ground state's order (spins opposed in none of the Co–Co pairs at 2.51 Å, all at 4.20 Å and none at 4.22 Å)", "energy_meV_per_magnetic_atom": -12.6}, {"order": "spins opposed in none of the Co–Co pairs at 2.51 Å, all at 4.20 Å and all at 4.22 Å", "energy_meV_per_magnetic_atom": -5.4}, {"order": "spins opposed in none of the Co–Co pairs at 2.51 Å, none at 4.20 Å and all at 4.22 Å", "energy_meV_per_magnetic_atom": -5.3}, {"order": "spins opposed in none of the Co–Co pairs at 2.51 Å, half at 4.20 Å and all at 4.22 Å", "energy_meV_per_magnetic_atom": -5.2}, {"order": "parallel spins", "energy_meV_per_magnetic_atom": 0}, {"order": "spins opposed in all of the Co–Co pairs at 2.51 Å, all at 4.20 Å and all at 4.22 Å", "energy_meV_per_magnetic_atom": 144}]}, "ground_state": {"method": "r²SCAN", "program": "dft", "energy_above_hull_meV_per_atom": 151}, "notes_on_the_results": {"notes": ["By their coarse meshes of k-points, the list's energies can be several meV off.", "Spins are parallel out to 2.51 Å, and opposed in all of the Co–Co pairs at 4.19 Å and in none at 4.24 Å. The spins form alternating (010) layers, 4.0 Å apart.", "This is the lowest state found from 18 collinear starts. The list's distances and energies, per Co, are from rougher runs with fewer k-points, on the structure relaxed from parallel spins. With the two compared states relaxed and with the full k-points, this state lies 13.1 meV per Co below parallel spins. The list leaves out further states, from −1.7 up."]}}